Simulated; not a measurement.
{"formula": "Ca4OCl6", "space_group": "P6_3mc", "property": "Seebeck coefficient against doping and temperature", "of": {"carriers": "holes"}, "method": {"name": "Boltzmann equation at a constant relaxation time, on r²SCAN's bands with spin–orbit coupling", "program": "The DFT code and BoltzTraP2 26.3.1", "known_error": "In our only tests with gaps over 1 eV in r²SCAN, on three oxides and TiCoSb, whose gaps reach 2.2 eV, it fell short of all 14 measured coefficients, typically by a third."}, "notes": ["BoltzTraP2 interpolated the bands from 27 k-points that symmetry leaves distinct, and misses further points near the edges by about 8 meV.", "Each mass is that of one parabolic band with as many holes and the same conductivity or Seebeck coefficient.", "The values without an axis are for grains of all orientations side by side.", "While one sign of carrier conducts, the coefficient depends on how the relaxation time changes with energy, and not on its length. The second set of values has scattering in proportion to the density of states, which in doped crystals missed measurements by more, nearly always falling short, and sometimes had the wrong sign.", "Doping only moves the Fermi level in the static crystal's bands, which is crude at 10²¹ per cm³. Phonon drag and polarons are left out, and whether the crystal can be so doped or so heated isn't calculated.", "The remaining notes are on the crystal's structure and ground state.", "The gap of a halide in r²SCAN is typically 25 to 35% too narrow, by our tests."], "caution": "Some of these results are doubtful; see the notes after them.", "structure": {"cell": {"a": 9.055, "c": 6.849}, "sites": [["Ca", "2b", "1/3", "2/3", 0], ["Ca", "6c", 0.1985, 0.8015, 0.4267], ["O", "2b", "1/3", "2/3", 0.3209], ["Cl", "6c", 0.1372, 0.8628, 0.0425], ["Cl", "6c", 0.4635, 0.5365, 0.7178]], "relaxed_in": "r²SCAN", "starting_structure": "a calculated one from the Materials Project"}, "values": {"net_doping_per_cm3": [1e+18, 1e+19, 1e+20, 1e+21], "seebeck_coefficient_microvolt_per_K": {"300 K": [740, 542, 345, 159], "600 K": [817, 619, 421, 225], "900 K": [847, 649, 450, 252]}, "seebeck_coefficient_with_scattering_by_density_of_states_microvolt_per_K": {"300 K": [668, 470, 273, 96], "600 K": [781, 583, 385, 197], "900 K": [840, 642, 444, 251]}, "seebeck_coefficient_by_axis_microvolt_per_K": {"a": {"300 K": [718, 520, 322, 134], "600 K": [794, 596, 398, 201], "900 K": [832, 634, 435, 238]}, "c": {"300 K": [781, 583, 385, 197], "600 K": [844, 646, 448, 250], "900 K": [862, 664, 465, 265]}}, "conductivity_over_relaxation_time_1e18_per_ohm_m_s": {"300 K": [0.0027, 0.027, 0.26, 2.1], "600 K": [0.0015, 0.015, 0.15, 1.4], "900 K": [0.0011, 0.011, 0.11, 1.0]}, "conductivity_over_relaxation_time_by_axis_1e18_per_ohm_m_s": {"a": {"300 K": [0.0027, 0.027, 0.26, 1.9], "600 K": [0.0012, 0.012, 0.12, 1.0], "900 K": [0.00081, 0.0081, 0.08, 0.74]}, "c": {"300 K": [0.0028, 0.028, 0.28, 2.5], "600 K": [0.0021, 0.021, 0.2, 2.0], "900 K": [0.0017, 0.017, 0.17, 1.6]}}, "fermi_level_below_the_valence_band_top_eV": {"300 K": [-0.17, -0.11, -0.05, 0.01], "600 K": [-0.41, -0.29, -0.17, -0.04], "900 K": [-0.65, -0.47, -0.29, -0.11]}, "conductivity_mass_in_electron_masses": {"300 K": [10, 10, 11, 14], "600 K": [19, 19, 19, 21], "900 K": [26, 26, 26, 27]}, "seebeck_mass_in_electron_masses": {"300 K": [6.7, 6.7, 6.7, 6.7], "600 K": [6.1, 6.1, 6.1, 5.9], "900 K": [5.2, 5.2, 5.1, 5.0]}, "highest_power_factor_over_relaxation_time_1e10_W_per_m_K2_s": {"300 K": 5.4, "600 K": 6.8, "900 K": 6.5}, "doping_at_that_power_factor_per_cm3": {"300 K": 7e+20, "600 K": 1e+21, "900 K": 1e+21}, "seebeck_coefficient_at_that_power_factor_microvolt_per_K": {"300 K": 188, "600 K": 225, "900 K": 252}, "gap_of_these_bands_eV": 6.11}, "ground_state": {"method": "r²SCAN", "program": "dft", "energy_above_hull_meV_per_atom": 0, "magnetic_order": "none"}, "notes_on_the_results": {"notes": ["The holes are so heavy that they may hop rather than move in bands, which the calculation assumes.", "The bands have a gap of 6.11 eV, against a gap of 6.11 eV without spin–orbit coupling.", "Within 0.3 eV of their top, the valence bands have maxima at M (3 valleys), at H (2 valleys, 0.03 eV lower), at H (2 valleys, 0.05 eV lower), at Γ (one valley, 0.07 eV lower) and further off at other points. Valleys with a barrier of under 15 meV between them count as one.", "The highest power factor is sought among the dopings of 10¹⁷ to 10²¹ per cm³ that give the coefficient the carriers' own sign, and leave the Fermi level within 0.5 eV of the gap. At 600 and 900 K it is still rising at one of those limits."]}, "run_times": {"this_property": ["r²SCAN+SOC single point with band energies, 3 runs (22 atoms, 36 k-points): from 33 s (bands at 3 k-points) to 81 s (bands at 32 k-points) on 16 vCPUs, summing to 3.0 min.", "BoltzTraP2, band interpolation and Boltzmann transport (22 atoms, 76 bands, 27 irreducible k-points): 9 s on 4 vCPUs (Intel Xeon).", "BoltzTraP2, band interpolation and search for valleys (22 atoms, 76 bands, 27 irreducible k-points): 3 s on 4 vCPUs (Intel Xeon).", "Together these used 49 vCPU-minutes."]}}